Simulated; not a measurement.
{"formula": "Y(BH4)3", "space_group": "Fm-3c", "property": "point defect", "of": {"defect": "Ca on Y's site"}, "method": {"name": "HSE06 supercell at one k-point, with the atoms held where r²SCAN left them after a search in PBEsol, and corrected for its size", "program": "VASP 6.6.1, with our DFT code for the band gap and the permittivities, and pydefect 0.10.1 for the correction"}, "notes": ["Charges from +1 to −1 were calculated, in a supercell of 128 atoms whose images lie 11.0 Å apart. There, at one mean-value k-point, away from Γ, VASP relaxed ten defect structures with PBEsol, and then, with r²SCAN, the best at each charge that the defect held. A relaxation stops, often at its first step in the second functional, once it is predicted to gain under 4 meV more in the first or 8 meV in the second, and that gain is counted. One that runs out of steps may have up to 50 meV left. The size correction (after Kumagai and Oba) uses a static permittivity of 5.0.", "This Ca has no valence electron left to give once the defect's charge is −1, so at +1 the further holes are on the host's atoms. Only the nearest neighbours are listed, so longer bonds may be left out.", "The remaining notes are on the crystal's structure and ground state.", "The gap in r²SCAN is typically 20 to 30% too narrow, by our tests."], "caution": "Some of these results are doubtful; see the notes after them.", "structure": {"cell": {"a": 10.993}, "sites": [["Y", "8b", 0, 0, 0], ["B", "24c", 0.25, 0, 0], ["H", "96i", 0, 0.0927, 0.1886]], "relaxed_in": "r²SCAN", "starting_structure": "a calculated one from the Open Quantum Materials Database"}, "values": {"host_band_gap_eV": 5.89, "stable_charges": [1, -1], "transition_levels": [{"charges": "+1/-1", "above_valence_band_eV": 2.86, "below_conduction_band_eV": 3.04}]}, "ground_state": {"method": "r²SCAN", "program": "our DFT code", "energy_above_hull_meV_per_atom": 0, "magnetic_order": "none"}, "notes_on_the_results": {"notes": ["VASP then ran HSE06 on four of the defect's structures and on the perfect cell, with the atoms held. Those are the states that were stable in r²SCAN or might become so, and the hybrid hasn't tested any other charge. The valence-band top is the perfect cell's highest level, moved by r²SCAN's step from its k-point to the true top, and the gap of 5.9 eV is HSE06's by our DFT code.", "As the Fermi level rises through the gap, the defect's charge goes from +1 to −1. (+1/−1) lies 2.86 eV above the valence-band top and 3.04 eV below the conduction-band bottom. It takes more than one electron at once (negative U), and there the charge 0 lies 1.55 eV higher.", "Counting from the valence-band top, the study from r²SCAN's energies, in the same gap, has (+1/−1) at 2.78 eV.", "At a charge of −1, it has 12 H at 2.39 Å and 6 B at 2.80 Å, where Y had 12 H at 2.31 Å and 6 B at 2.75 Å. At a charge of +1, it has 10 H at 2.19 to 2.40 Å and 4 B at 2.58 to 2.72 Å, where Y had 12 H at 2.31 Å and 6 B at 2.75 Å (of which 2 B are now 3.01 to 3.10 Å away and 3 H are now 2.87 to 3.38 Å away), and lies 0.4 Å off the site, and 2 H atoms have moved 2.2 to 2.7 Å off their sites, and two H have formed a bond of 0.87 Å.", "HSE06 often makes so wide a gap too narrow, by a few tenths of an eV or, in the widest, by over 2 eV, so levels may lie further from one edge or both than is given, and one just inside the true gap may be missed."], "on_the_method": {"known_error": "Only two deep acceptors' levels were checked, which were 0.06 and 0.13 eV deeper than measured."}}, "run_times": {"this_property": ["Our DFT code, r²SCAN single point (32 atoms, 3×3×3 k-mesh): 4 s on 4 vCPUs (AMD EPYC).", "Our DFT code, HSE06 single point (32 atoms, 16 k-points): 14 s on 16 vCPUs (Intel Xeon).", "Our DFT code, r²SCAN single point with band energies (32 atoms, 4×4×4 k-mesh, bands at 4 k-points): 4 s on 4 vCPUs (AMD EPYC).", "Our DFT code, r²SCAN DFPT Γ-point phonons, permittivity and Born charges with their ground state (32 atoms, 3×3×3 k-mesh, further k-points of its own for the field's response): 15 s on 16 vCPUs (AMD EPYC).", "pydefect, finite-size charge corrections, 21 runs: 2 to 7 s each on 4 vCPUs (AMD EPYC), summing to 68 s.", "Its runs, timed or not, include those on the perfect crystal, and the semilocal search for the defect's structures."]}}